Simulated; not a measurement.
{"formula": "HfZr2N3", "space_group": "P-3m1", "property": "electron–phonon coupling and superconductivity", "method": {"name": "Harmonic phonons and their coupling to the electrons by linear response in PBEsol, with spin–orbit coupling, and then the isotropic Eliashberg equations, with an assumed μ* of 0.13, the conventional value (arXiv:cond-mat/9604124), which we take at the phonons' root mean square energy", "program": "dft", "known_error": "In our tests on 11 heavy superconductors it gave 0.4 to 3.4 times the measured transition temperatures, and typically 0.8 times."}, "notes": ["The mesh of phonons stands for a supercell 14 Å wide. The electrons' smearing of 0.4 eV, with which the phonons were calculated, can hide a weak charge-density wave. For the sums over the Fermi surface, the phonons and their coupling were interpolated onto a much denser mesh.", "Our own script gets the gap at 0 K, which is Δ and not 2Δ, from the isotropic transition by Mitrović's fit, the coherence length from that gap, and the penetration depth from λ and the plasma energy, as means over directions for a crystal without defects.", "It's in PBEsol since we don't run r²SCAN's linear response with spin–orbit coupling."], "caution": "Some of these results are doubtful; see the notes after them.", "structure": {"cell": {"a": 3.227, "c": 7.921}, "sites": [["Hf", "1a", 0, 0, 0], ["Zr", "2d", "1/3", "2/3", 0.3346], ["N", "1b", 0, 0, 0.5], ["N", "2d", "1/3", "2/3", 0.8406]], "relaxed_in": "r²SCAN", "starting_structure": "a calculated one from the Open Quantum Materials Database"}, "values": {"electron_phonon_coupling_lambda": 0.67, "lambda_by_the_element_that_moves": {"Hf": 0.13, "Zr": 0.3, "N": 0.24}, "three_lowest_branches_share_of_lambda_percent": 19, "most_strongly_coupled_share_of_the_zone_that_gives_half_of_lambda_percent": 44, "superconducting_temperature_K": 7.5, "superconducting_temperature_at_other_mu_star_K": {"0.10": 10, "0.16": 5.2}, "superconducting_temperature_anisotropic_K": 8.0, "superconducting_temperature_by_mcmillans_formula_K": 8.5, "superconducting_temperature_by_allen_and_dynes_formula_K": 8.8, "superconducting_gap_meV": 1.2, "gap_spread_percent": 40, "london_penetration_depth_nm": 31, "coherence_length_nm": 110, "sommerfeld_coefficient_with_phonon_enhancement_mJ_per_K2_per_mol_of_formula_units": 7.5, "states_of_both_spins_at_fermi_level_per_eV_per_atom": 0.32, "plasma_energy_eV": 8.3, "root_mean_square_fermi_speed_1e6_m_per_s": 0.98, "coupling_weighted_logarithmic_mean_phonon_energy_meV": 31, "coupling_weighted_root_mean_square_phonon_energy_meV": 41, "lambda_times_mean_square_phonon_energy_meV2": 1100, "phonon_energy_below_which_half_of_lambda_lies_meV": 26, "highest_phonon_energy_meV": 66}, "ground_state": {"method": "r²SCAN", "program": "dft", "energy_above_hull_meV_per_atom": 40, "magnetic_order": "none"}, "notes_on_the_results": {"notes": ["The values aren't for the structure given, but for the one to which it relaxes again in PBEsol without spin–orbit coupling, where its volume is 2.0% smaller.", "The anisotropic transition temperature is from equations that let the gap vary over the Fermi surface, and follow the density of states away from the Fermi level. At a quarter of that temperature, the middle 90% of the states at the Fermi level have gaps of 0.93 to 1.41 meV, a spread of 40% of their mean.", "With an eighth of the points on the mesh for the Fermi surface, λ comes out 1% lower, and the transition 0.3 K lower. The full mesh's density of states is within 3% of the converged one. The phonons' own mesh wasn't refined. At q = (0, 0, 0.5) and q = (0.5, 0, 0.5) in the reciprocal axes of the cell that is given, where a distortion would double the primitive cell, the phonons are merely interpolated, so an instability there could be missed."]}, "run_times": {"this_property": ["PBEsol single point, 2 runs (6 atoms): 5 s (144 k-points) and 9 s (1,125 k-points) on 4 vCPUs (Intel Xeon).", "PBEsol relaxation (6 atoms, 576 k-points, 6 steps): 13 s on 4 vCPUs (Intel Xeon).", "PBEsol+SOC DFPT electron–phonon coupling with its ground state, Boltzmann resistivity and Eliashberg equations (6 atoms, 288 k-points, 36-point q-mesh, 7,776-point fine k- and q-mesh): 4.9 h on 60 vCPUs (Intel Xeon).", "Together these used 291 vCPU-hours."]}}